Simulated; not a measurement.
{"material": "amorphous SiO₂/largely crystalline HfO₂ with an oxide layer of Li", "family": "dipole layers between amorphous silica and largely crystalline hafnia", "design": {"dopant": "Li", "codopant": null, "share": 50}, "added_cations_1e14_per_cm2": {"Li": 7.26}, "method": "Learned potentials made this structure. NEP89 quenched the two films, and PET-MAD relaxed them, and then, with every mass set to 25 u, melted the middle of the stack at 5000 K, held it at 3200 K for 4.5 ps, cooled it to 1400 K in 9 ps and then to 100 K, and relaxed it. r²SCAN at 500 eV (PAW, Γ point, dipole correction) then relaxed it for up to 12 steps, towards 0.12 eV/Å. Atoms tagged 0 stayed where the potentials put them, and those tagged 2 moved as one body. The undoped stacks' and crystalline oxides' values were calculated beforehand in the DFT code, with the same PAW files. A threshold shift is the vacuum step of a blank, which is the same stack with a layer of HfO₂, less this stack's.", "check_against_measurements": "This method missed its check: for six elements, differences between mean shifts were 0.32 V off, where 0.25 was allowed and predicting no change gives 0.44. That supports a large change's direction, and not its size. The other quantities are unchecked. No measured shift was compared for Li.", "limits": "There is no silicon channel, gate metal or fixed charge, and the layer was put at the interface by hand. The potentials have no explicit long-range electrostatics. PET-MAD's energies favour large dipoles more than r²SCAN's do, so it probably exaggerates differences between layers. The slab's free faces can set its gap. The melt's height is fixed by an assumed volume for each oxide, which the added thickness mostly repeats.", "note": "This is one small glass. Its step scatters from glass to glass by 0.6 to 1.2 V, depending on the layer, so only the mean of many is a prediction. A state's shares are as the DFT code divides it among the atoms, and another division would give other shares.", "zero_of_the_shifts": "The blank only adds HfO₂ to HfO₂, which should shift nothing, yet its vacuum step lies 0.26 ± 0.05 V from that of the stack with no layer, for an unknown cause. So the zero of these shifts is unsure by about that much, and those from the blank were mostly more negative than the measured ones.", "threshold_shift_of_all_cells_V": {"mean": -0.852, "standard_error": 0.079, "cells": 126, "mean_from_the_stack_with_no_layer": -0.586}, "r2SCAN": {"vacuum_step_hafnia_less_silica_eV": -0.753, "slab_gap_eV": 3.79, "highest_filled_state_shares": {"O": 0.94, "Si": 0.03, "Hf": 0.01, "Li": 0.02}, "lowest_empty_state_shares": {"O": 0.5, "Si": 0.48, "Hf": 0.0, "Li": 0.01}, "threshold_shift_V": -0.537, "largest_force_left_eV_per_angstrom": 0.086, "dopants": {"Li": {"effective_coordination_number": 3.13, "oxygen_bond_angstrom": 1.968, "share_of_its_oxygens_on_Si": 0.62, "share_of_its_oxygens_on_Hf": 0.48}}, "Si_O_Si_bridges": 42, "oxygens_on_one_Si": 11, "O_O_bonds": 0}, "structure_from_the_learned_potentials": {"cell_angstrom": [10.5, 10.5, 27.0], "elements": "O O O Si O Si Si Si Si O O O Si O O Si O O Si O Si O O Si O Si O Si O Si O O O O O Si O O Si O Si O O O O O O Si O O O O O O O Si O Si Si Si Si O Si O O O O O Si O O O O Hf O Hf Hf O O O O O O O O O Hf Hf O O O Hf O Hf O O O O Hf O Hf O O O Hf O Hf Hf O O O O Hf Hf Hf O Hf Hf O Hf O O O Hf Hf Hf O O O Hf O Hf O O O O O O O O Hf O O O Li Li Li Li O Li Li O O Li Li O", "tags": "101001111001011111000011000010001111110101010010000100011110101101010100221221221222211121211122222122112111212212211112111122121221112121111222111111111111", "positions_angstrom": [[3.009, 5.776, 9.712], [8.64, 5.703, 7.416], [3.122, 8.464, 10.171], [5.654, 4.928, 6.606], [6.681, 10.021, 8.716], [5.828, 0.864, 9.007], [1.551, 3.807, 11.873], [3.221, 4.965, 13.125], [1.756, 4.919, 9.128], [6.353, 4.644, 8.053], [8.553, 8.902, 7.298], [0.753, 2.631, 12.514], [1.719, 0.686, 8.397], [8.508, 1.43, 11.406], [6.573, 6.098, 11.06], [8.871, 10.34, 11.31], [4.495, 0.215, 9.734], [10.304, 10.209, 12.08], [2.967, 1.622, 5.828], [2.766, 3.223, 5.517], [8.082, 9.222, 8.795], [2.188, 3.916, 7.886], [7.644, 7.812, 9.475], [0.037, 9.773, 13.675], [8.873, 7.211, 5.269], [7.969, 4.474, 8.263], [9.904, 9.843, 5.257], [2.728, 4.519, 6.471], [8.924, 5.889, 12.184], [0.227, 0.651, 5.798], [0.451, 7.987, 6.639], [4.494, 1.259, 5.335], [7.296, 3.708, 11.938], [9.162, 9.999, 9.706], [8.386, 4.585, 9.795], [3.513, 7.23, 9.184], [1.679, 0.682, 9.907], [5.536, 8.576, 11.069], [8.563, 2.838, 5.875], [1.573, 9.204, 13.529], [8.208, 5.837, 5.845], [6.4, 1.962, 10.037], [2.876, 1.287, 7.422], [6.102, 1.595, 12.731], [8.455, 3.114, 7.489], [5.592, 3.574, 5.741], [1.598, 5.256, 12.74], [9.53, 8.482, 6.085], [0.432, 0.506, 7.414], [6.58, 5.996, 5.798], [1.726, 0.815, 5.136], [3.786, 10.06, 12.244], [4.114, 5.325, 6.732], [0.811, 6.047, 8.425], [7.326, 1.817, 5.46], [6.246, 7.4, 10.174], [3.837, 8.723, 14.657], [3.058, 9.796, 13.714], [4.219, 9.488, 10.792], [1.43, 6.865, 7.173], [7.04, 2.137, 11.546], [1.761, 5.754, 6.022], [7.885, 5.105, 11.289], [1.127, 4.049, 10.311], [8.563, 4.352, 5.19], [4.112, 2.758, 16.635], [5.712, 1.647, 7.574], [5.116, 7.142, 9.012], [5.797, 2.002, 6.003], [7.81, 9.403, 11.948], [2.737, 7.598, 7.803], [9.898, 2.016, 5.494], [8.243, 2.953, 20.051], [9.716, 9.952, 21.435], [4.292, 6.437, 16.034], [9.718, 2.952, 21.435], [1.879, 8.202, 20.332], [6.9, 8.134, 18.33], [0.512, 4.7, 21.803], [2.992, 6.452, 20.048], [9.624, 4.477, 17.444], [5.713, 6.454, 19.854], [8.571, 1.204, 21.864], [3.32, 4.702, 21.862], [8.241, 6.456, 20.052], [6.866, 6.715, 16.279], [5.785, 3.042, 17.701], [2.954, 8.155, 16.482], [0.511, 8.203, 21.806], [6.875, 7.974, 14.052], [5.712, 9.953, 19.854], [5.941, 9.859, 17.718], [6.952, 4.803, 18.113], [0.217, 6.452, 17.5], [0.466, 2.952, 19.847], [5.76, 1.202, 21.811], [2.994, 2.953, 20.047], [8.572, 8.205, 21.864], [4.466, 2.951, 21.438], [4.361, 0.114, 16.842], [7.129, 1.204, 20.339], [3.319, 1.203, 21.861], [3.223, 3.655, 12.07], [10.33, 0.471, 14.687], [7.131, 4.703, 20.338], [9.709, 8.397, 17.23], [5.532, 6.564, 17.811], [0.343, 9.99, 17.717], [0.463, 9.951, 19.848], [9.375, 6.327, 15.838], [0.464, 6.453, 19.849], [8.572, 4.705, 21.863], [8.296, 8.198, 15.605], [7.127, 8.204, 20.341], [1.881, 4.701, 20.332], [1.755, 1.222, 18.186], [3.0, 4.621, 16.546], [2.837, 1.198, 16.295], [1.611, 4.687, 18.16], [4.463, 9.952, 21.438], [1.786, 9.854, 16.314], [7.174, 2.99, 16.227], [1.752, 6.443, 16.223], [5.592, 6.534, 14.402], [1.88, 1.203, 20.331], [9.717, 6.453, 21.435], [9.6, 8.478, 14.053], [5.761, 4.702, 21.808], [3.383, 4.371, 14.595], [4.464, 6.451, 21.438], [5.715, 2.952, 19.853], [7.923, 4.912, 16.255], [6.754, 4.955, 14.504], [7.329, 9.839, 16.245], [3.319, 8.202, 21.86], [4.4, 8.247, 17.843], [0.511, 1.203, 21.803], [6.672, 1.23, 18.227], [1.584, 8.129, 18.195], [9.729, 1.192, 17.528], [0.312, 2.881, 17.749], [2.991, 9.953, 20.048], [8.24, 9.954, 20.051], [5.759, 8.202, 21.813], [0.652, 1.226, 11.357], [10.407, 6.216, 13.217], [6.599, 3.177, 13.938], [8.246, 7.728, 12.629], [3.071, 0.83, 14.294], [4.162, 1.79, 12.782], [8.05, 1.17, 16.598], [1.507, 2.928, 16.116], [4.268, 6.148, 12.918], [6.452, 9.788, 13.078], [0.573, 2.1, 14.27], [4.457, 4.787, 17.952]]}, "structure_after_r2SCAN": {"cell_angstrom": [10.5, 10.5, 27.0], "elements": "O O O Si O Si Si Si Si O O O Si O O Si O O Si O Si O O Si O Si O Si O Si O O O O O Si O O Si O Si O O O O O O Si O O O O O O O Si O Si Si Si Si O Si O O O O O Si O O O O Hf O Hf Hf O O O O O O O O O Hf Hf O O O Hf O Hf O O O O Hf O Hf O O O Hf O Hf Hf O O O O Hf Hf Hf O Hf Hf O Hf O O O Hf Hf Hf O O O Hf O Hf O O O O O O O O Hf O O O Li Li Li Li O Li Li O O Li Li O", "tags": "101001111001011111000011000010001111110101010010000100011110101101010100221221221222211121211122222122112111212212211112111122121221112121111222111111111111", "positions_angstrom": [[3.005, 5.754, 9.706], [8.64, 5.703, 7.416], [3.14, 8.422, 10.178], [5.654, 4.928, 6.606], [6.681, 10.021, 8.716], [5.825, 0.858, 8.996], [1.603, 3.714, 11.856], [3.369, 4.795, 13.031], [1.741, 4.907, 9.133], [6.353, 4.644, 8.053], [8.553, 8.902, 7.298], [0.861, 2.502, 12.504], [1.719, 0.686, 8.397], [8.462, 1.342, 11.48], [6.685, 6.113, 11.094], [8.874, 10.279, 11.326], [4.489, 0.178, 9.681], [10.321, 10.136, 12.07], [2.967, 1.622, 5.828], [2.766, 3.223, 5.517], [8.082, 9.222, 8.795], [2.188, 3.916, 7.886], [7.648, 7.798, 9.441], [0.11, 9.596, 13.613], [8.873, 7.211, 5.269], [7.969, 4.474, 8.263], [9.904, 9.843, 5.257], [2.728, 4.519, 6.471], [9.048, 5.768, 12.179], [0.227, 0.651, 5.798], [0.451, 7.987, 6.639], [4.494, 1.259, 5.335], [7.325, 3.678, 11.84], [9.156, 9.997, 9.709], [8.452, 4.597, 9.765], [3.52, 7.198, 9.178], [1.713, 0.637, 9.905], [5.561, 8.564, 11.072], [8.563, 2.838, 5.875], [1.649, 9.074, 13.404], [8.208, 5.837, 5.845], [6.394, 1.922, 10.051], [2.876, 1.287, 7.422], [6.069, 1.609, 12.748], [8.455, 3.114, 7.489], [5.592, 3.574, 5.741], [1.725, 5.109, 12.798], [9.53, 8.482, 6.085], [0.432, 0.506, 7.414], [6.58, 5.996, 5.798], [1.726, 0.815, 5.136], [3.81, 10.067, 12.184], [4.114, 5.325, 6.732], [0.811, 6.047, 8.425], [7.326, 1.817, 5.46], [6.279, 7.376, 10.182], [3.94, 8.622, 14.516], [3.108, 9.695, 13.636], [4.236, 9.467, 10.748], [1.43, 6.865, 7.173], [7.021, 2.11, 11.567], [1.761, 5.754, 6.022], [7.97, 5.055, 11.275], [1.115, 4.04, 10.324], [8.563, 4.352, 5.19], [4.414, 2.52, 16.513], [5.712, 1.647, 7.574], [5.13, 7.1, 9.041], [5.797, 2.002, 6.003], [7.877, 9.252, 11.935], [2.737, 7.598, 7.803], [9.898, 2.016, 5.494], [8.526, 2.706, 19.922], [10.0, 9.705, 21.306], [4.564, 6.231, 15.896], [10.002, 2.705, 21.306], [2.163, 7.955, 20.203], [7.189, 7.889, 18.184], [0.796, 4.453, 21.674], [3.276, 6.205, 19.919], [9.912, 4.247, 17.329], [5.997, 6.207, 19.725], [8.855, 0.956, 21.735], [3.604, 4.455, 21.733], [8.524, 6.208, 19.923], [7.161, 6.41, 16.164], [6.087, 2.788, 17.586], [3.221, 7.929, 16.35], [0.795, 7.956, 21.677], [7.037, 7.672, 13.968], [5.996, 9.705, 19.725], [6.222, 9.624, 17.59], [7.245, 4.532, 17.984], [0.507, 6.2, 17.355], [0.749, 2.704, 19.718], [6.044, 0.955, 21.682], [3.278, 2.705, 19.918], [8.855, 7.957, 21.735], [4.75, 2.704, 21.309], [4.658, -0.134, 16.672], [7.413, 0.956, 20.21], [3.603, 0.956, 21.732], [3.282, 3.537, 11.926], [10.409, 0.226, 14.706], [7.415, 4.456, 20.209], [9.976, 8.111, 17.089], [5.812, 6.326, 17.681], [0.578, 9.732, 17.588], [0.747, 9.704, 19.72], [9.669, 6.042, 15.628], [0.747, 6.206, 19.72], [8.856, 4.458, 21.734], [8.499, 7.921, 15.511], [7.411, 7.957, 20.212], [2.165, 4.454, 20.203], [2.037, 0.984, 18.076], [3.281, 4.371, 16.421], [3.113, 0.97, 16.258], [1.9, 4.456, 18.035], [4.747, 9.705, 21.31], [2.032, 9.631, 16.22], [7.471, 2.699, 16.107], [2.029, 6.202, 16.076], [5.826, 6.173, 14.262], [2.164, 0.956, 20.202], [10.0, 6.206, 21.306], [9.746, 8.238, 13.932], [6.044, 4.455, 21.679], [3.692, 4.137, 14.457], [4.748, 6.204, 21.309], [5.999, 2.704, 19.724], [8.218, 4.634, 16.121], [6.971, 4.615, 14.435], [7.593, 9.588, 16.109], [3.602, 7.955, 21.731], [4.684, 8.016, 17.707], [0.795, 0.956, 21.674], [6.95, 0.978, 18.107], [1.858, 7.873, 18.056], [10.007, 0.956, 17.454], [0.58, 2.644, 17.64], [3.275, 9.706, 19.919], [8.524, 9.706, 19.922], [6.043, 7.955, 21.684], [0.752, 1.089, 11.38], [10.45, 6.105, 13.429], [6.629, 2.757, 14.22], [8.418, 7.573, 12.534], [3.054, 0.722, 14.237], [4.168, 1.71, 12.721], [8.401, 0.88, 16.352], [1.797, 2.706, 16.026], [4.416, 5.978, 12.812], [6.41, 9.26, 12.976], [0.96, 1.777, 14.225], [4.745, 4.555, 17.808]]}, "run_times": ["melt and quench of 2 cells with the learned potential PET-MAD, 64 runs (156 atoms): 1,979 to 5,468 s each on 4 vCPUs (AMD EPYC, Intel Xeon).", "r²SCAN relaxation, 126 runs (156 atoms): 79 to 797 s each on 16 vCPUs (AMD EPYC, Intel Xeon).", "HSE06 single point, 4 runs (156 atoms): 360 to 636 s each on 16 vCPUs (AMD EPYC, Intel Xeon)."]}